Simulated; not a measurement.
{"formula": "Sc5Hf2Zr5", "space_group": "P-1", "property": "orbital make-up of the electronic states", "method": {"name": "r²SCAN, with Löwdin's projections of the states", "program": "our DFT code", "known_error": "In our tests on 61 crystals, our DFT code and VASP agreed within 0.05 eV on a centre and 1 point on a share nine times in ten, but another choice of orbitals often changes a share by 10 to 60% of itself, and typically moves a centre by 0.1 eV, or by 0.3 for an early metal's d and 0.7 for a metal's p."}, "notes": ["Our DFT code projects the states on free atoms' orbitals, made orthogonal by Löwdin's method, and our own script averages over energy, so counts and shares are approximate.", "A shell's centre is the mean energy of the middle 80% of its filled states, over all its element's atoms, and its marks are the means around their 10% and 90% points. Its count includes its share of the bonds, so a formally empty shell has one too.", "Energies are from the Fermi level, and states are counted down to −17 eV. A shell may have gaps between its marks, so its centre is a mean and needn't be a level. Weight in a distant band can pull a mark far out, and the centre too.", "Densities of states are of both spins, and are converged to about 5%, except beside narrow peaks and in dips. Those at the Fermi level are averaged over about 0.1 eV, so beside a steep edge they take in its tail.", "The rest of the states lies in shells that aren't named, such as most elements' outer s, or in no orbital, as between the atoms. Most metals' empty p shells aren't projected on, so their neighbours' counts and shares take in part of that weight.", "The d shell of Sc is wide enough to take in part of the neighbours' states, so its weight in the filled states and at the Fermi level can be too high.", "These states are calculated without spin–orbit coupling, which would split Hf 5d."], "structure": {"cell": {"a": 5.633, "b": 5.634, "c": 10.299, "alpha": 89.92, "beta": 89.86, "gamma": 60.03}, "sites": [["Sc", "1a", 0, 0, 0], ["Sc", "2i", 0.0004, 0.6668, 0.2488], ["Sc", "2i", 0.3384, 0.3293, 0.5001], ["Hf", "2i", 0.3343, 0.9989, 0.2481], ["Zr", "1b", 0, 0, 0.5], ["Zr", "2i", 0.3345, 0.6673, 0.7518], ["Zr", "2i", 0.3438, 0.3261, 0.9997]], "relaxed_in": "r²SCAN", "starting_structure": "a calculated one from the Alexandria database"}, "values": {"filled_shells": {"Sc 3d": {"electrons_per_atom": 1.8, "centre_eV": -1.11, "lower_mark_eV": -2.4, "upper_mark_eV": -0.2}, "Hf 5d": {"electrons_per_atom": 3.1, "centre_eV": -1.21, "lower_mark_eV": -2.4, "upper_mark_eV": -0.3}, "Zr 4d": {"electrons_per_atom": 3.2, "centre_eV": -1.23, "lower_mark_eV": -2.5, "upper_mark_eV": -0.3}}, "states_at_the_fermi_level_per_eV_per_atom": 1.14, "mean_states_per_eV_per_atom_in_ranges_from_the_fermi_level": {"−1.5 to 0 eV": 1.26, "−0.3 to 0 eV": 1.24, "0 to 0.3 eV": 1.01, "0 to 1.5 eV": 1.34}, "shares_at_the_fermi_level_percent": {"Zr 4d": 35, "Sc 3d": 29, "Hf 5d": 15, "the rest": 21}, "states_at_the_fermi_level_per_eV_per_atom_of_its_element": {"Sc 3d": 0.79, "Hf 5d": 1.01, "Zr 4d": 0.97}}, "ground_state": {"method": "r²SCAN", "program": "our DFT code", "energy_above_hull_meV_per_atom": 58, "magnetic_order": "none"}, "notes_on_the_results": {"notes": ["Within 1.5 eV of the Fermi level the density of states, per eV and atom and averaged over about 0.1 eV, is highest (1.86) at +0.75 eV. Within 1.5 eV of the Fermi level it is lowest (0.95) at +0.15 eV."]}, "run_times": {"this_property": ["Our DFT code, r²SCAN single point with density of states (12 atoms, 196 k-points, 1,372-point k-mesh for the density of states): 96 s on 16 vCPUs (AMD EPYC)."]}}